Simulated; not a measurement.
{"material": "amorphous B₃₉N₂₇H₂₃Si₁₁ at 2.801 g/cm³", "family": "covalent amorphous films", "design": {"base": "B", "second": "H", "second_percent": 23, "third": "Si", "third_percent": 11, "fourth": "N", "fourth_percent": 27, "packing": 105}, "nominal_atomic_percent": {"B": 39.0, "H": 23.0, "N": 27.0, "Si": 11.0}, "method": "One cell of this glass, which learned potentials quenched from the melt and DFT then relaxed. One cell's values scatter about the glass's. Springs hindered gas molecules from forming while it was hot, and where there is Si they also hinder any O from bonding to C or H. The density is an input. So fast a quench leaves far more dangling bonds than a real film has, and the composition may really crystallise or unmix. VASP then calculated the cells in r²SCAN+rVV10 at one k-point, without spin. A learned potential proposes how the ions follow a strain or a field, and directions in which it slides are pinned. That can leave one cell's modulus a fifth too high. The moduli are Voigt's averages, an upper bound. Neighbours are counted within 0.4 Å of the sum of their covalent radii but not across four-membered rings, and their means are over the atoms other than hydrogen. The mean bond length averages each kind of bond's median, and leaves out bonds to hydrogen. The formation energy is from the elements' crystals and molecules, with no correction. The electrons' responses are plain r²SCAN's. The spectrum is of independent electrons on a finer mesh, with the empty bands raised by HSE06's shift. The index is at 633 nm, from ε∞ in a finite field, with that spectrum's dispersion.", "check_against_measurements": {"summary": "Against measurements on deposited films, at their measured densities, this method's mean error, and its root-mean-square error in a change, were: Young's modulus 15% high and 31% (9 cases, and 4 with no value); index 31% high and 76% (10 cases, and 7 with no value); dielectric constant κ 4% low and 23% (13 cases, and 1 with no value). Over amorphous materials of all sorts, they were 1% high and 2% for 50 bond lengths, and 1% high and 13% for 53 coordination numbers. The index did no better than predicting no change. No formation energy or thermal conductivity was compared.", "properties": {"Young's modulus": {"bar": "missed, with an error in a change of 31%, against a bar of 22% and 143% for predicting no change", "least_change_taken_as_resolved": "37%"}, "dielectric constant κ": {"bar": "missed, with an error in a change of 23%, against a bar of 15% and 40% for predicting no change", "least_change_taken_as_resolved": "27%"}, "mean bond length": {"bar": "missed, with an error in a change of 2.7% among films, against a bar of 2% and 22% for predicting no change", "least_change_taken_as_resolved": "4%"}, "mean coordination number": {"bar": "missed, with an error in a change of 13% (15% among films), against a bar of 10% and 69% for predicting no change", "least_change_taken_as_resolved": "17%"}}, "failed": {"refractive index": "an error in a change of 76%, against a bar of 3.5% and 18% for predicting no change"}}, "atoms_in_the_cell": {"B": 47, "H": 28, "N": 33, "Si": 13}, "density_g_per_cm3": 2.801, "youngs_modulus_gpa": 353.841, "mean_coordination": 4.301, "mean_bond_length_angstrom": 1.693, "formation_energy_ev_per_atom": -0.397, "pressure_gpa": 15.595, "static_dielectric_constant": 9.428, "refractive_index": 2.619, "bulk_modulus_gpa": 231.197, "shear_modulus_gpa": 142.114, "electronic_dielectric_constant": 6.066, "hse06_gap_between_levels_at_gamma_ev": 1.807, "failures": [], "structure_from_the_learned_potential": {"cubic_cell_side_angstrom": 9.316, "positions_angstrom": {"B": [[7.159, 2.657, 8.239], [7.324, 6.946, 2.441], [2.905, 7.337, 1.042], [3.251, 3.388, 0.668], [0.41, 6.86, 1.708], [6.601, 1.123, 7.47], [8.522, 7.333, 6.646], [3.762, 0.576, 2.734], [6.834, 0.049, 8.719], [5.548, 2.581, 7.703], [2.764, 1.864, 6.802], [1.095, 7.134, 8.619], [7.336, 1.19, 4.635], [9.101, 6.517, 4.25], [6.731, 6.839, 4.851], [7.315, 2.652, 3.746], [1.014, 8.653, 3.37], [6.545, 2.884, 0.524], [3.31, 4.118, 2.186], [7.086, 3.775, 5.658], [2.154, 2.035, 0.318], [8.147, 3.52, 7.01], [3.531, 7.135, 7.978], [8.947, 2.469, 3.765], [6.017, 2.251, 4.918], [3.002, 8.427, 4.916], [5.841, 4.688, 0.186], [2.292, 3.577, 7.254], [0.696, 8.517, 5.805], [7.67, 4.266, 4.224], [5.477, 3.419, 6.086], [6.147, 0.741, 5.828], [1.95, 3.566, 8.958], [1.49, 2.156, 8.045], [7.806, 5.376, 1.485], [4.76, 7.552, 3.255], [3.434, 4.232, 8.441], [4.311, 6.525, 5.513], [0.539, 4.447, 2.851], [4.793, 3.38, 9.071], [4.11, 4.03, 5.548], [5.785, 1.463, 1.21], [3.991, 3.189, 7.057], [8.015, 7.228, 9.243], [6.561, 3.951, 7.244], [2.669, 0.934, 8.421], [7.898, 0.731, 6.273]], "H": [[7.011, 2.452, 2.63], [8.107, 8.492, 5.078], [6.285, 8.774, 2.575], [4.813, 9.291, 4.425], [8.366, 1.484, 5.404], [7.443, 5.254, 8.337], [0.098, 5.387, 8.437], [9.021, 8.973, 8.604], [3.559, 5.373, 8.455], [7.65, 0.822, 2.1], [4.26, 5.738, 0.938], [3.847, 0.952, 8.82], [6.708, 4.985, 3.8], [1.25, 8.802, 6.806], [7.4, 0.248, 3.92], [4.558, 8.826, 7.455], [8.761, 3.365, 0.227], [2.255, 9.162, 8.409], [7.795, 5.964, 0.308], [2.292, 4.218, 3.993], [3.348, 3.461, 4.84], [3.364, 8.803, 5.981], [8.987, 2.868, 1.709], [3.13, 0.104, 1.827], [3.934, 5.18, 5.521], [5.88, 8.918, 5.592], [8.659, 4.546, 7.362], [4.266, 2.539, 0.567]], "N": [[0.604, 2.418, 4.835], [5.977, 7.827, 2.336], [0.323, 2.912, 2.508], [3.486, 7.038, 2.381], [1.492, 7.173, 0.717], [3.839, 7.629, 9.303], [5.258, 5.847, 0.978], [5.872, 0.251, 0.479], [1.591, 9.07, 4.65], [8.399, 7.648, 1.393], [2.881, 6.822, 5.015], [6.443, 5.133, 8.166], [1.582, 4.509, 6.312], [0.02, 5.308, 1.688], [8.494, 0.425, 9.063], [7.761, 7.034, 3.867], [4.54, 4.153, 2.918], [4.53, 6.825, 6.944], [4.097, 8.838, 3.843], [6.67, 7.71, 8.73], [5.307, 6.75, 4.469], [2.875, 1.786, 3.442], [2.097, 4.672, 3.081], [7.197, 6.739, 6.218], [9.016, 7.29, 8.157], [2.155, 6.919, 7.679], [0.344, 6.929, 5.652], [0.739, 0.267, 2.359], [6.926, 4.198, 1.252], [4.927, 1.402, 2.335], [9.116, 4.898, 4.16], [0.836, 7.153, 3.186], [8.534, 8.755, 5.97]], "Si": [[4.654, 2.549, 3.553], [5.919, 5.041, 2.426], [0.158, 3.85, 5.642], [4.494, 0.915, 7.211], [8.646, 0.06, 1.421], [8.856, 1.706, 7.782], [6.108, 6.681, 7.442], [2.398, 6.381, 3.409], [0.407, 4.463, 0.157], [5.421, 7.864, 0.651], [1.666, 1.718, 2.098], [1.748, 6.176, 6.245], [2.014, 1.495, 4.999]]}}, "structure_relaxed_by_dft": {"cubic_cell_side_angstrom": 9.316, "positions_angstrom": {"B": [[7.191, 2.58, 8.28], [7.329, 7.033, 2.423], [2.87, 7.34, 0.985], [3.231, 3.361, 0.686], [0.391, 6.867, 1.671], [6.639, 1.129, 7.497], [8.505, 7.325, 6.601], [3.785, 0.543, 2.808], [6.325, 9.263, 8.561], [5.564, 2.63, 7.716], [2.82, 1.924, 6.756], [1.065, 7.158, 8.558], [7.299, 1.2, 4.633], [9.113, 6.501, 4.231], [6.732, 6.814, 4.794], [7.345, 2.655, 3.727], [1.036, 8.632, 3.394], [6.573, 2.826, 0.548], [3.289, 4.111, 2.151], [7.11, 3.764, 5.658], [2.172, 1.981, 0.303], [8.169, 3.444, 7.011], [3.522, 7.128, 7.91], [8.973, 2.443, 3.67], [6.001, 2.304, 4.929], [3.039, 8.329, 4.947], [5.786, 4.716, 0.168], [2.222, 3.563, 7.326], [0.691, 8.493, 5.793], [7.672, 4.275, 4.213], [5.521, 3.499, 6.125], [6.138, 0.733, 5.799], [1.862, 3.485, 8.992], [1.52, 2.12, 7.996], [7.77, 5.352, 1.431], [4.773, 7.543, 3.255], [3.316, 4.254, 8.526], [4.348, 6.152, 5.434], [0.55, 4.454, 2.817], [4.731, 3.446, 9.024], [4.209, 4.44, 5.649], [5.716, 1.43, 1.187], [4.002, 3.353, 7.096], [8.006, 7.41, 9.168], [6.639, 3.938, 7.287], [2.739, 0.926, 8.327], [7.913, 0.698, 6.262]], "H": [[6.981, 2.491, 2.617], [8.113, 8.457, 4.993], [6.231, 8.832, 2.534], [4.846, 9.213, 4.484], [8.35, 1.487, 5.395], [7.454, 5.321, 8.433], [9.307, 5.43, 8.441], [0.613, 0.114, 9.023], [3.387, 5.406, 8.601], [7.543, 0.819, 2.012], [4.215, 5.713, 0.952], [3.849, 0.954, 8.826], [6.733, 4.985, 3.824], [1.2, 8.824, 6.802], [7.44, 0.295, 3.871], [4.644, 8.898, 7.527], [8.65, 3.434, 0.188], [2.305, 9.152, 8.257], [7.756, 6.003, 0.351], [2.333, 4.228, 3.956], [3.423, 3.824, 4.965], [3.376, 8.678, 6.026], [9.068, 2.877, 1.628], [3.134, 0.078, 1.901], [3.58, 4.851, 6.557], [5.949, 8.896, 5.54], [8.694, 4.472, 7.326], [4.265, 2.552, 0.52]], "N": [[0.604, 2.379, 4.768], [5.983, 7.857, 2.33], [0.367, 2.93, 2.454], [3.455, 7.077, 2.335], [1.455, 7.182, 0.664], [3.801, 7.609, 9.252], [5.216, 5.86, 0.995], [5.687, 0.206, 0.448], [1.644, 9.015, 4.67], [8.375, 7.677, 1.369], [2.904, 6.72, 4.976], [6.478, 5.133, 8.184], [1.514, 4.473, 6.358], [9.304, 5.31, 1.668], [9.004, 0.536, 9.172], [7.78, 7.051, 3.838], [4.531, 4.127, 2.889], [4.521, 6.805, 6.897], [4.116, 8.794, 3.894], [6.586, 7.711, 8.688], [5.333, 6.636, 4.342], [2.912, 1.759, 3.481], [2.099, 4.672, 3.04], [7.183, 6.718, 6.17], [8.975, 7.319, 8.109], [2.13, 6.92, 7.626], [0.356, 6.902, 5.627], [0.674, 0.303, 2.484], [6.859, 4.168, 1.242], [4.974, 1.341, 2.389], [9.123, 4.881, 4.133], [0.833, 7.146, 3.154], [8.527, 8.731, 5.89]], "Si": [[4.684, 2.552, 3.532], [5.897, 5.053, 2.458], [0.155, 3.797, 5.62], [4.576, 0.966, 7.052], [8.645, 0.106, 1.42], [8.889, 1.601, 7.776], [6.082, 6.635, 7.393], [2.4, 6.375, 3.369], [0.35, 4.468, 0.121], [5.352, 7.774, 0.671], [1.704, 1.685, 2.102], [1.763, 6.127, 6.207], [2.021, 1.472, 5.001]]}}, "run_times": ["melt and quenches on learned NEPs in LAMMPS, and an anneal on PET-MAD-S 1.6, 6 runs (117 to 121 atoms): 8,454 to 11,033 s each on 4 vCPUs (AMD EPYC).", "r²SCAN+rVV10 relaxation in VASP, 6 runs (117 to 121 atoms): 409 to 800 s each on 16 vCPUs (AMD EPYC).", "r²SCAN response to a field in VASP, 4 runs (117 to 121 atoms): 356 to 516 s each on 16 vCPUs (AMD EPYC, Intel Xeon).", "r²SCAN+rVV10 force constants in VASP, 4 runs (117 to 121 atoms): 574 to 893 s each on 16 vCPUs (AMD EPYC, Intel Xeon).", "r²SCAN+rVV10 elastic constants in VASP, 6 runs (117 to 121 atoms): 641 to 1,327 s each on 16 vCPUs (AMD EPYC, Intel Xeon).", "HSE06 levels in VASP, 4 runs (117 to 121 atoms): 57 to 76 s each on 16 vCPUs (AMD EPYC, Intel Xeon).", "r²SCAN optical spectrum in VASP, 4 runs (117 to 121 atoms): 239 to 304 s each on 16 vCPUs (AMD EPYC)."]}